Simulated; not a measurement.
{"formula": "Sc5As4Te", "space_group": "Immm", "property": "phonon spectrum", "method": {"name": "harmonic phonons by finite displacements in r²SCAN", "program": "The DFT code for the forces and phonopy 4.13 for the interpolation, with our own scripts for the force constants and sums", "known_error": "In our tests on crystals that r²SCAN makes metals without moments, the entropy at 298 K was typically 2% from the measured one and at worst 13% too low (13 crystals), the highest optical frequency at Γ, without any longitudinal shift, typically 4% and at worst 14% (14), and the zone's boundary wasn't tested."}, "notes": ["The force constants are from frozen waves at 12 distinct wavevectors, on a superlattice that is at least 13 Å across.", "The electrons are smeared by 0.15 eV, which weakens any anomaly that comes from the Fermi surface.", "The sums over the modes are given whether or not the crystal survives to each temperature, and leave out anharmonicity, thermal expansion and the electrons' part.", "The k-points can move a metal's low modes far: in our tests a denser mesh raised one by half in one metal, and made a large imaginary one real in another.", "An instability that the Fermi surface causes between the calculated wavevectors could be missed, as could a weak one to a uniform strain.", "The Debye temperature is that of a Debye spectrum with the same mean frequency, and can lie far from the usual one, which rests on the sound waves.", "The dispersion's lines are in the reciprocal axes of the conventional cell, and run from Γ up to the wave that doubles the primitive cell.", "Wavevectors q are in the reciprocal axes of the conventional cell.", "The values leave out spin–orbit coupling."], "values": {"has_imaginary_modes": false, "highest_frequency_cm-1": 285, "optical_frequencies_at_gamma_cm-1": [76, 85, 99, 114, 118, 118, 125, 130, 132, 138, 158, 169, 183, 200, 204, 206, 210, 218, 218, 225, 237, 238, 241, 250, 253, 260, 283], "frequencies_at_zone_boundary_cm-1": {"q = (0, 0, 1)": [46, 49, 66, 66, 87, 91, 92, 92, 97, 120, 132, 142, 164, 164, 164, 188, 197, 202, 202, 216, 218, 220, 225, 239, 242, 246, 246, 256, 257, 283], "q = (0, 1/2, 1/2)": [74, 77, 82, 87, 117, 120, 126, 129, 153, 153, 158, 159, 165, 169, 173, 173, 174, 188, 192, 196, 205, 215, 219, 246, 246, 247, 249, 258, 265, 285], "q = (1/2, 0, 1/2)": [78, 95, 100, 102, 105, 110, 111, 123, 128, 128, 145, 151, 155, 164, 179, 184, 199, 200, 208, 212, 215, 219, 220, 228, 231, 245, 247, 251, 254, 282], "q = (1/2, 1/2, 0)": [99, 103, 126, 127, 139, 147, 148, 149, 155, 156, 161, 163, 168, 170, 170, 173, 182, 187, 189, 190, 212, 215, 219, 242, 245, 248, 249, 256, 261, 284]}, "dispersion_cm-1": {"(ζ, 0, 0)": {"ζ = 0": [0, 0, 0, 76, 85, 99, 114, 118, 118, 125, 130, 132, 138, 157, 169, 183, 200, 204, 206, 210, 218, 218, 225, 237, 238, 241, 250, 253, 260, 283], "ζ = 1/2": [78, 96, 100, 102, 105, 110, 111, 122, 123, 134, 142, 151, 158, 161, 182, 182, 200, 200, 208, 212, 214, 219, 220, 227, 232, 245, 247, 250, 255, 283], "ζ = 1": [46, 49, 66, 66, 87, 91, 92, 92, 97, 120, 132, 142, 164, 164, 164, 188, 197, 202, 202, 216, 218, 220, 225, 239, 242, 246, 246, 256, 257, 283]}, "(0, ζ, 0)": {"ζ = 0": [0, 0, 0, 76, 85, 99, 114, 118, 118, 125, 130, 132, 138, 157, 169, 183, 200, 204, 206, 210, 218, 218, 225, 237, 238, 241, 250, 253, 260, 283], "ζ = 1/2": [71, 71, 90, 101, 104, 111, 131, 137, 148, 151, 158, 161, 165, 166, 170, 175, 179, 188, 192, 195, 204, 216, 219, 245, 245, 248, 254, 255, 266, 285], "ζ = 1": [46, 49, 66, 66, 87, 91, 92, 92, 97, 120, 132, 142, 164, 164, 164, 188, 197, 202, 202, 216, 218, 220, 225, 239, 242, 246, 246, 256, 257, 283]}, "(0, 0, ζ)": {"ζ = 0": [0, 0, 0, 76, 85, 99, 114, 118, 118, 125, 130, 132, 138, 157, 169, 183, 200, 204, 206, 210, 218, 218, 225, 237, 238, 241, 250, 253, 260, 283], "ζ = 1/2": [25, 34, 47, 66, 90, 93, 97, 101, 119, 130, 132, 135, 147, 154, 177, 183, 201, 201, 203, 215, 215, 218, 225, 239, 240, 244, 248, 254, 258, 283], "ζ = 1": [46, 49, 66, 66, 87, 91, 92, 92, 97, 120, 132, 142, 164, 164, 164, 188, 197, 202, 202, 216, 218, 220, 225, 239, 242, 246, 246, 256, 257, 283]}}, "density_of_states": {"bin_width_cm-1": 20, "percent_of_modes": [0, 0, 1, 3, 7, 9, 11, 11, 10, 10, 14, 6, 15, 1, 2]}, "mean_frequency_cm-1": 176, "mean_frequency_by_element_cm-1": {"Sc": 194, "As": 166, "Te": 124}, "debye_temperature_of_the_mean_frequency_K": 337, "widest_gap_cm-1": 7, "branch_groups": [{"branches": 29, "range_cm-1": [0, 266], "kinetic_energy_percent": {"Sc": 49, "As": 41}}, {"branches": 1, "range_cm-1": [273, 285], "kinetic_energy_percent": {"Sc": 84, "Te": 13}}], "zero_point_energy_meV_per_atom": 32.7, "vibrational_free_energy_meV_per_atom": {"50 K": 32, "100 K": 29, "200 K": 13, "298 K": -15, "600 K": -143, "1000 K": -371}, "vibrational_entropy_J_per_K_mol_atoms": {"50 K": 2.3, "100 K": 9.4, "200 K": 22.4, "298 K": 31.5, "600 K": 48.3, "1000 K": 60.9}, "isochoric_heat_capacity_J_per_K_mol_atoms": {"50 K": 5.8, "100 K": 15.1, "200 K": 21.7, "298 K": 23.4, "600 K": 24.5, "1000 K": 24.8}, "isochoric_specific_heat_at_298_K_J_per_g_K": 0.358, "mean_on_site_force_constant_N_per_m": {"Sc": 108, "As": 133, "Te": 136}, "rms_displacement_along_one_axis_at_298_K_Å": {"Sc": 0.084, "As": 0.075, "Te": 0.076}, "rms_displacement_along_one_axis_at_0_K_Å": {"Sc": 0.047, "As": 0.039, "Te": 0.035}, "rms_displacement_by_axis_at_298_K_Å": {"Sc": {"a": 0.083, "b": 0.086, "c": 0.083}, "As": {"a": 0.073, "b": 0.077, "c": 0.074}, "Te": {"a": 0.081, "b": 0.071, "c": 0.077}}}, "structure": {"cell": {"a": 3.915, "b": 5.574, "c": 19.673}, "sites": [["Sc", "2a", 0, 0, 0], ["Sc", "4i", 0, 0, 0.1982], ["Sc", "4i", 0, 0, 0.3873], ["As", "4j", 0.5, 0, 0.0997], ["As", "4j", 0.5, 0, 0.2963], ["Te", "2d", 0.5, 0, 0.5]], "relaxed_in": "r²SCAN", "starting_structure": "a calculated one from the Alexandria database"}, "ground_state": {"method": "r²SCAN", "program": "dft", "energy_above_hull_meV_per_atom": 31, "magnetic_order": "none"}, "notes_on_the_results": {"notes": ["The zone's boundary is listed only where a wave doubles the cell. The softest mode there has 45% of its kinetic energy on Te, 29% on Sc and 26% on As, and moves the atoms mostly along b."]}, "run_times": {"this_property": ["r²SCAN single point, 100 runs: from 23 s (10 atoms, 512 k-points) to 7.2 min (40 atoms, 128 k-points) on 16 vCPUs, summing to 3.3 h.", "phonopy, phonon spectrum and thermal properties from given force constants (10 atoms): 2 s on 4 vCPUs (AMD EPYC).", "phonopy, phonon density of states from given force constants (10 atoms): 2 s on 4 vCPUs (AMD EPYC).", "phonopy, phonon dispersion from given force constants (10 atoms): 2 s on 4 vCPUs (AMD EPYC).", "Together these used 52 vCPU-hours."]}}